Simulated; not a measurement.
{"formula": "Hg3Se2Br2", "space_group": "C2/m", "property": "relaxed structure and ground state", "method": {"name": "LAK", "program": "VASP 6.6.1", "in_general": "The crystal is relaxed with density functional theory in VASP, a plane-wave PAW code, using LAK, a meta-GGA functional, with spin. DFT starts from a learned potential's guess (PET-MAD or PET-OMat) where that lies near the starting structure, and from the starting structure too where the guess goes far. A few collinear magnetic orders are tried wherever a moment survives, and the relaxation keeps the starting symmetry unless such an order lowers it. All this is at 0 K, for perfectly ordered crystals, without zero-point energy, spin–orbit coupling, a Hubbard U or long-range dispersion forces. VASP gives the energies, forces and stresses, and our own optimiser moves the atoms and the cell, with the stress corrected for the finite cutoff."}, "structure": {"cell": {"a": 18.369, "b": 9.744, "c": 9.969, "beta": 90.51}, "sites": [["Hg", "4e", 0.25, 0.25, 0], ["Hg", "4g", 0, 0.2317, 0], ["Hg", "4i", 0.229, 0, 0.2875], ["Hg", "4i", 0.4743, 0, 0.7315], ["Hg", "8j", 0.1233, 0.2275, 0.7011], ["Se", "8j", 0.015, 0.2386, 0.2552], ["Se", "8j", 0.2379, 0.2604, 0.2558], ["Br", "4i", 0.1173, 0, 0.5048], ["Br", "4i", 0.1264, 0, 0.9794], ["Br", "4i", 0.375, 0, 0.4806], ["Br", "4i", 0.3752, 0, 0.0123]], "relaxed_in": "LAK", "starting_structure": "a measured one from the Crystallography Open Database", "before_relaxation": {"space_group": "C2/m", "cell": {"a": 17.529, "b": 9.408, "c": 9.775, "beta": 90.49}, "sites": [["Hg", "4e", 0.25, 0.25, 0], ["Hg", "4g", 0, 0.2354, 0], ["Hg", "4i", 0.227, 0, 0.2855], ["Hg", "4i", 0.4751, 0, 0.7295], ["Hg", "8j", 0.124, 0.2236, 0.7012], ["Se", "8j", 0.0182, 0.2355, 0.2549], ["Se", "8j", 0.2347, 0.264, 0.254], ["Br", "4i", 0.1176, 0, 0.51], ["Br", "4i", 0.1259, 0, 0.9776], ["Br", "4i", 0.3757, 0, 0.4783], ["Br", "4i", 0.3769, 0, 0.025]]}}, "values": {"volume_Å3_per_atom": 31.86, "density_g_per_cm3": 6.85, "formation_energy_eV_per_atom": -0.326, "band_gap_eV": 1.83, "least_direct_gap_eV": 1.93, "magnetic_order": "none"}, "measured": ["Measured at an unlisted temperature: a = 17.529 Å, b = 9.408 Å, c = 9.775 Å and β = 90.49° (Journal of Alloys and Compounds 365, 121, 2004; COD 1532891). The relaxed volume is 10.7% larger. In the measured cell, the relaxed fractional coordinates put every atom within 0.13 Å of its measured place."], "notes_on_the_results": {"notes": ["Relaxed Hg₃Se₂Br₂: space group C2/m, 28 atoms in the primitive cell, 31.86 Å³ per atom, 6.85 g/cm³", "Neighbours: Hg1, Hg2 and Hg4 have 2 Se at 2.56 Å (169 to 180° apart) and 4 Br at 3.08 to 3.75 Å. Hg3 and Hg5 have 2 Se at 2.56 to 2.59 Å (160 to 164° apart), 4 Br at 2.96 to 3.90 Å and 4 Hg at 3.76 to 3.83 Å. Se1 and Se2 have 3 Hg at 2.56 to 2.59 Å. Br1 has 3 Hg (2 at 2.96 and 1 at 3.00 Å). Br2 has 7 Hg at 3.25 to 3.59 Å. Br3 has 5 Hg at 3.08 to 3.50 Å. Br4 has 9 Hg at 3.35 to 3.90 Å.", "Formation energy: −0.326 eV per atom, from fcc Hg (space group Fm-3m, not its usual form), trigonal Se (space group P3_121) and solid Br₂ (space group Cmce).", "Magnetism: no moments survive from a start with parallel spins.", "Band gap (LAK): 1.83 eV, indirect, from the zone-boundary point k = (1, 0, 0) to Γ. The least direct gap is 1.93 eV, at Γ. Here k is in the reciprocal axes of the conventional cell."]}, "run_times": {"this_calculation": ["VASP, LAK single point (28 atoms, 6 k-points, spin-polarised, light settings): 6.8 min on 16 vCPUs (AMD EPYC).", "The learned potential PET-OMat, finite-difference Hessian to precondition DFT's relaxation, 2 runs (28 atoms): 12 to 15 s each on 4 vCPUs (AMD EPYC).", "VASP, LAK relaxation (28 atoms, 6 k-points, 7 steps): 36 min on 16 vCPUs (AMD EPYC).", "VASP, LAK relaxation (28 atoms, 3×3×3 k-mesh, 3 steps): 12 min on 32 vCPUs (AMD EPYC).", "VASP, LAK single point with band energies (28 atoms, 18 k-points, bands at 61 k-points): 47 min on 16 vCPUs (AMD EPYC).", "Together these used 30 vCPU-hours."]}}